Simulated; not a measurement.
{"formula": "Ra3Ni2H12", "space_group": "P-3m1", "property": "band gap", "method": {"name": "HSE06, without phonons or spin–orbit coupling", "program": "dft", "known_error": "In our tests HSE06 closed several narrow gaps, of up to 0.3 eV, and an optical one of 0.75 eV. A zero can also be false where the real crystal has a lower symmetry."}, "notes": ["The run keeps the crystal's symmetry, so it could miss a gap that needs orbitals or charges to order.", "The remaining notes are on the crystal's structure and ground state.", "Nearly all the compounds of Ra from which the hull is built are copies of like elements' compounds, so a missing competing phase is likelier than usual."], "caution": "The crystal's structure or ground state is in some doubt; see the notes after the results.", "structure": {"cell": {"a": 5.498, "c": 8.779}, "sites": [["Ra", "1a", 0, 0, 0], ["Ra", "2d", "1/3", "2/3", 0.3593], ["Ni", "2d", "1/3", "2/3", 0.7682], ["H", "6i", 0.1966, 0.8034, 0.6679], ["H", "6i", 0.4641, 0.5359, 0.8725]], "relaxed_in": "r²SCAN", "starting_structure": "a guess, made by putting other elements into another crystal's structure, with its cell estimated from like compounds, by learned potentials and a fit to DFT's volumes"}, "values": {"band_gap_eV": 0.0, "sizes_of_the_largest_moments_within_atomic_spheres_μB": {"Ni": 0.51}}, "ground_state": {"method": "r²SCAN", "program": "dft", "energy_above_hull_meV_per_atom": 35, "band_gap_eV": 0.0, "band_gap_with_spin_orbit_eV": 0.0, "magnetic_order": "antiferromagnetic"}, "notes_on_the_results": {"notes": ["The bands touch, cross or nearly do, so any gap is under 0.05 eV.", "The band edges aren't followed once the gap has closed, so how far the bands overlap or have crossed is unknown.", "The remaining notes are on the crystal's structure and ground state.", "Only some starts reach its moments, and DFT often gives such a metal moments that the real one lacks, so this one's may not be real.", "The ground state's bands, in r²SCAN, touch or overlap only slightly, and that functional can close a real gap."]}, "run_times": {"this_property": ["HSE06 single point with band energies (34 atoms, 9 k-points, bands at 8 k-points, spin-polarised): 82 s on 32 vCPUs (Intel Xeon).", "PBEsol+U single point (34 atoms, 9 k-points, spin-polarised): 15 s on 4 vCPUs (Intel Xeon).", "HSE06 single point (34 atoms, 9 k-points, spin-polarised): 35 s on 16 vCPUs (Intel Xeon).", "Together these used 54 vCPU-minutes."]}}